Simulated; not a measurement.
{"formula": "KTlTeCl6", "space_group": "P-31c", "property": "Bader charges", "method": {"name": "r²SCAN+rVV10, with Bader's analysis of the density", "program": "our DFT code", "known_error": "In our tests on over 100 crystals, our DFT code's and VASP's mean charges of an element differed by 0.01 e in the median, and by about 0.3 e at most, in perchlorates, where our DFT code's match a calculation with all the electrons."}, "notes": ["A Bader charge is not an oxidation state: in a salt it's usually smaller, and in an alloy it also counts how the atoms share the space.", "Our own script averages the atoms' charges, and gives any maximum of the density on a bond between two like atoms of a non-metal or metalloid to those atoms.", "The values leave out spin–orbit coupling.", "The remaining notes are on the crystal's structure and ground state.", "Without spin–orbit coupling, the gap in r²SCAN+rVV10 of a halide of Tl or Pb is typically about 10% too narrow.", "With spin–orbit coupling a gap in r²SCAN+rVV10 is usually too narrow, so it needn't be nearer the real one than the gap without."], "values": {"mean_charges_e": {"K": 0.87, "Tl": 0.79, "Te": 1.85, "Cl": -0.59}, "mean_basin_volumes_Å3": {"K": 21.9, "Tl": 32.9, "Te": 17.1, "Cl": 34.7}}, "structure": {"cell": {"a": 7.559, "c": 11.858}, "sites": [["K", "2c", "1/3", "2/3", 0.25], ["Tl", "2b", 0, 0, 0], ["Te", "2d", "2/3", "1/3", 0.25], ["Cl", "12i", 0.0555, 0.3908, 0.6263]], "relaxed_in": "r²SCAN+rVV10", "starting_structure": "a calculated one from the Alexandria database"}, "ground_state": {"method": "r²SCAN+rVV10", "program": "our DFT code", "energy_above_hull_meV_per_atom": 60, "magnetic_order": "none"}, "notes_on_the_results": {"notes": ["The basins leave out 4% of the cell, where the density is under 0.001 electrons per bohr³."]}, "run_times": {"this_property": ["Our DFT code, r²SCAN+rVV10 single point with Bader charges (18 atoms, 81 k-points): 19 s on 16 vCPUs (Intel Xeon)."]}}